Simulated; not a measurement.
{"formula": "SrMnF5", "space_group": "C2/c", "property": "magnetic ground state among collinear orders", "method": {"name": "r²SCAN+U (U = 1.7 eV on Mn)", "program": "dft", "known_error": "On oxides and halides with a U in our tests, it told rightly whether a magnet has a net moment or is an antiferromagnet in 158 of 184, missed measured ordered moments by 0.3 μB on average, and gave an order to 10 of 11 that really have none. Its competing phases and elements may have used one too. Put on one zero, their energies agreed within 0.13 meV per atom in nine of ten, but about one magnetic run in fifty ended in another state."}, "notes": ["The moments are spins alone, and a site's is that within a sphere whose radius is about 0.4 of its atom's shortest bond.", "In our tests on five chlorides and bromides, the gap in r²SCAN with a U was up to 1.5 eV too narrow. We have tested no fluoride, whose gap may be several eV too narrow."], "caution": "Some of these results are doubtful; see the notes after them.", "structure": {"cell": {"a": 9.361, "b": 6.555, "c": 8.163, "beta": 115.99}, "sites": [["Sr", "4e", 0, 0.4528, 0.25], ["Mn", "4a", 0, 0, 0], ["F", "4e", 0, 0.075, 0.25], ["F", "8f", 0.008, 0.2889, 0.9729], ["F", "8f", 0.2166, 0.0124, 0.6103]], "relaxed_in": "r²SCAN+U (U = 1.7 eV on Mn)", "starting_structure": "a calculated one, made by putting other elements into a structure from the Materials Project or the Crystallography Open Database and relaxing it with the learned potential PET-OMat"}, "values": {"magnetic_order": "antiferromagnetic", "kind_of_order_is_decided_in_this_method": true, "net_moment_μB_per_formula_unit": 0.0, "site_moments_μB": {"Mn": [3.25, -3.25]}, "list_of_orders": [{"order": "the ground state's order (spins opposed in all of the Mn–Mn pairs at 4.07 Å, half at 5.72 Å and none at 6.58 Å)", "energy_meV_per_magnetic_atom": -23}, {"order": "spins opposed in all of the Mn–Mn pairs at 4.07 Å, half at 5.72 Å and all at 6.58 Å", "energy_meV_per_magnetic_atom": -22}, {"order": "spins opposed in half of the Mn–Mn pairs at 4.07 Å, 3/4 at 5.72 Å and none at 6.58 Å", "energy_meV_per_magnetic_atom": -11.3}, {"order": "spins opposed in half of the Mn–Mn pairs at 4.07 Å, 1/4 at 5.72 Å and none at 6.58 Å", "energy_meV_per_magnetic_atom": -11.2}, {"order": "parallel spins", "energy_meV_per_magnetic_atom": 0}]}, "ground_state": {"method": "r²SCAN+U", "program": "dft", "energy_above_hull_meV_per_atom": 0}, "notes_on_the_results": {"notes": ["By their coarse meshes of k-points, the list's energies can be several meV off.", "Spins are opposed in all of the Mn–Mn pairs at 4.08 Å and in half at 5.71 Å. The spins form alternating (001) layers, 3.7 Å apart. The pairs that F bridges at over 140° are Mn–F–Mn at 4.08 Å (153°), all opposed.", "This is the lowest state found from nine collinear starts. The list's distances and energies, per Mn, are from rougher runs with fewer k-points, on the structure relaxed from parallel spins. With the two compared states relaxed and with the full k-points, this state lies 24 meV per Mn below parallel spins. The list leaves out further states, from −11.1 up.", "The electrons with a U may settle in several states, and this is the lowest that a search found in this cell."]}}